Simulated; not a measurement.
{"material": "V₂H on α-Ga₂O₃(0001)", "family": "contacts to zinc oxide and gallium oxide", "design": {"semiconductor": "alpha-Ga2O3", "face": "(0001)", "contact": "V2H"}, "name": "V₂H on α-Ga₂O₃(0001)", "semiconductor": "alpha-Ga2O3", "semiconductor_face": "(0001)", "contact": "V2H", "contact_structure": "relaxed from COD 2300580", "contact_space_group": "C2/m", "spin": "none, so any magnetic order is left out", "terminating_element": null, "segregated_element": null, "method": "Periodic cells of alternating semiconductor and contact, each with two interfaces and its own orientation of the contact, which takes the strain. The learned potential PET-MAD chose each cell's endings and arrangement. Our DFT code then relaxed all but the semiconductor's middle in r²SCAN (PAW, 480 eV). A barrier joins r²SCAN's Fermi level to the bulk's HSE06 band edges through the electrostatic potential in that middle, with spin–orbit coupling in the valence edge. It and the interface energy are means of the cell's two interfaces. The interface energy is against the bulk semiconductor and the strained contact, whose strain energy is the learned potential's, at the chemical potentials given, which are in the middle of any range that is left free, and against the pure element for any added atoms. That with no reservoir has each cell at the potentials that favour it least, of those that the two crystals allow. A relaxation has settled once its forces are under 0.12 eV/Å and the next step promises under 0.03 eV, or once they are under 0.35 eV/Å and two steps have gained under 0.03 eV.", "check_against_measurements": {"summary": "This method failed its comparison with measurements on such contacts. Against published electron barriers of 28 contacts on ZnO and β-Ga₂O₃, it was 0.57 eV off (root mean square), and 0.28 eV too low on average. The difference between two contacts was 0.75 eV off, which is worse than the 0.25 eV of predicting none, as it makes barriers vary with the metal far more than measured ones do. Compounds and interface energies are unchecked. That comparison came before the search was made to favour stoichiometric faces, and a rerun of most of its cases was still worse than predicting none. The calculated gaps of ZnO and β-Ga₂O₃ are only 2.50 and 4.19 eV, against a measured 3.35 (as quoted in Allen's thesis, University of Canterbury, 2008) and 4.88 (as quoted by Mock et al., Physical Review B 96, 245205, 2017), so hole barriers are probably too low. So these values are this method's, and aren't known to be a real contact's.", "properties": {}}, "notes": ["every interface is clean and at 0 K; the search lets the outer 3 to 4 Å of each crystal mix, which for a reactive metal can take up most or all of the contact, as that may be only 11 Å thick", "the search is short and can miss the lowest arrangement, and the barriers have no image lowering or band bending", "the k-mesh is shifted to leave out the zone's centre, so states at a band's very edge aren't sampled; a negative barrier means that the Fermi level lies in the band, and its size is rough", "VASP supplied the band edges' small steps from the k-mesh to the true extrema, and the spin–orbit shift", "in choosing the cells, any more or less O than a stoichiometric face has was priced at whichever end of the semiconductor's range of chemical potentials favours it least"], "caution": "Some of these results are doubtful; see the notes after them.", "electron_barrier_eV": -0.17, "hole_barrier_eV": 4.8, "hse06_band_gap_eV": 4.62, "interface_energy_J_per_m2": -2.05, "interface_energy_with_no_reservoir_J_per_m2": 0.26, "values_are": "means over the cells", "cells_without_a_result": 0, "barrier_standard_error_eV": 0.35, "barrier_standard_error_is": "from the difference between a cell's two interfaces", "chemical_potentials_against_the_elements_eV": {"Ga": -2.59, "O": -1.72, "V": -0.13, "H": -0.27}, "cells": [{"contact_face": "(11-1)", "contact_strains_percent": [3.8, -4.0], "area_angstrom2": 64.5, "formula": "H29Ga54O91V58", "electron_barrier_eV": -0.27, "hole_barrier_eV": 4.9, "interface_energy_J_per_m2": -2.07, "rough_electron_barriers_at_the_semiconductors_upper_and_lower_faces_from_the_field_in_its_middle_eV": [-0.46, -0.09], "k_mesh": [6, 2, 1], "largest_force_eV_per_angstrom": 0.099, "relaxation_settled": true, "thickest_mixed_layer_angstrom": 0.3, "contact_atoms": 87, "contact_atoms_over_3.6_angstrom_from_the_semiconductors": 47, "structure_from_the_learned_potential": {"lattice_angstrom": [[4.984, 0.0, 0.0], [-2.492, 12.95, 0.0], [-1.44, -2.615, 34.336]], "species": ["V", "V", "V", "V", "V", "V", "V", "V", "V", "V", "H", "H", "H", "H", "H", "V", "O", "V", "V", "V", "V", "V", "V", "V", "V", "O", "O", "O", "O", "O", "O", "O", "O", "O", "Ga", "Ga", "Ga", "Ga", "Ga", "Ga", "O", "O", "O", "O", "O", "O", "O", "O", "O", "Ga", "Ga", "Ga", "Ga", "Ga", "Ga", "O", "O", "O", "O", "O", "O", "O", "O", "O", "Ga", "Ga", "Ga", "Ga", "Ga", "Ga", "O", "O", "O", "O", "O", "O", "O", "O", "O", "Ga", "Ga", "Ga", "Ga", "Ga", "Ga", "O", "O", "O", "O", "O", "O", "O", "O", "O", "Ga", "Ga", "Ga", "Ga", "Ga", "Ga", "O", "O", "O", "O", "O", "O", "O", "O", "O", "Ga", "Ga", "Ga", "Ga", "Ga", "Ga", "O", "O", "O", "O", "O", "O", "O", "O", "O", "Ga", "Ga", "Ga", "Ga", "Ga", "Ga", "O", "O", "O", "O", "O", "O", "O", "O", "O", "Ga", "Ga", "Ga", "Ga", "Ga", "Ga", "O", "O", "O", "O", "O", "O", "O", "O", "O", "Ga", "Ga", "Ga", "Ga", "Ga", "Ga", "O", "O", "O", "O", "O", "O", "O", "O", "O", "V", "V", "V", "V", "V", "V", "V", "V", "V", "H", "H", "H", "H", "H", "H", "H", "H", "V", "V", "V", "V", "V", "V", "V", "V", "V", "V", "H", "H", "H", "H", "H", "V", "V", "V", "V", "V", "V", "V", "V", "V", "V", "H", "H", "H", "H", "H", "H", "V", "V", "V", "V", "V", "V", "V", "V", "V", "V", "H", "H", "H", "H", "H"], "cartesian_positions_angstrom": [[-1.091, 5.794, -15.101], [3.371, 3.202, -14.979], [0.164, 11.038, -14.971], [2.991, 0.635, -14.908], [-0.367, 8.393, -14.967], [1.695, 7.113, -14.958], [2.239, 9.697, -14.908], [1.035, 4.554, -14.855], [-2.225, 12.326, -14.8], [0.603, 1.974, -14.775], [-1.098, 9.966, -14.419], [3.025, 6.671, -13.737], [2.698, 4.08, -13.566], [2.578, 1.346, -13.324], [-0.11, 11.565, -13.307], [-0.174, 6.566, -13.022], [-0.339, 8.434, -13.011], [-0.553, 4.008, -12.757], [1.458, 8.864, -12.747], [1.999, 5.463, -12.699], [4.296, 1.335, -12.665], [1.581, 11.639, -12.671], [1.791, 2.806, -12.662], [1.531, 0.024, -12.649], [-1.077, 10.175, -12.681], [3.739, 5.648, -11.633], [1.208, 6.865, -11.407], [-1.758, 11.53, -11.408], [2.892, 8.834, -11.423], [0.924, 1.516, -11.361], [0.922, 4.14, -11.376], [3.533, 2.72, -11.353], [0.672, 12.93, -11.35], [0.668, 10.318, -11.329], [0.084, 5.726, -10.276], [2.552, 1.429, -10.216], [2.363, 10.167, -10.219], [2.455, 7.317, -9.978], [0.057, 2.86, -9.918], [-0.059, 11.527, -9.896], [-0.8, 7.15, -9.242], [-0.704, 4.417, -9.046], [1.576, 5.796, -9.02], [-1.032, 10.117, -9.031], [1.721, 0.107, -9.014], [1.756, 2.76, -9.012], [4.074, 1.46, -9.005], [1.658, 8.769, -9.023], [1.645, 11.443, -8.992], [-0.065, 8.63, -8.194], [2.539, 4.337, -8.18], [4.982, 0.008, -8.13], [0.053, 5.725, -7.477], [2.457, 10.075, -7.468], [2.491, 1.461, -7.454], [3.272, 5.647, -6.819], [-1.528, 8.611, -6.813], [0.748, 7.332, -6.806], [3.278, 3.031, -6.771], [1.016, 4.287, -6.772], [-1.747, 11.65, -6.764], [0.709, 9.949, -6.773], [0.748, 1.316, -6.762], [3.464, 0.004, -6.758], [2.492, 7.19, -5.908], [-0.015, 11.516, -5.892], [0.009, 2.875, -5.884], [2.499, 4.313, -5.301], [0.0, 8.636, -5.306], [4.974, -0.003, -5.276], [-0.746, 4.2, -4.534], [1.73, 5.884, -4.542], [-0.972, 7.189, -4.535], [1.741, 8.509, -4.538], [-0.772, 10.198, -4.53], [1.504, 11.496, -4.522], [-0.756, 12.824, -4.519], [4.218, 1.574, -4.52], [1.524, 2.871, -4.529], [0.0, 5.755, -3.657], [2.492, 10.072, -3.657], [2.492, 1.439, -3.657], [2.492, 7.194, -3.064], [0.0, 11.511, -3.064], [0.0, 2.878, -3.064], [3.249, 8.761, -2.24], [0.757, 7.066, -2.24], [3.471, 5.755, -2.24], [3.249, 0.128, -2.24], [-1.736, 11.382, -2.24], [0.979, 10.072, -2.24], [0.757, 4.445, -2.24], [3.249, 2.75, -2.24], [0.979, 1.439, -2.24], [0.0, 8.633, -1.417], [0.0, 0.0, -1.417], [2.492, 4.316, -1.417], [0.0, 5.755, -0.823], [2.492, 10.072, -0.823], [2.492, 1.439, -0.823], [1.736, 5.627, 0.0], [-0.757, 7.322, 0.0], [1.513, 8.633, 0.0], [-0.757, 9.944, 0.0], [1.736, 11.639, 0.0], [-0.979, 12.95, 0.0], [4.228, 1.311, 0.0], [1.736, 3.006, 0.0], [4.005, 4.316, 0.0], [2.492, 7.194, 0.823], [0.0, 11.511, 0.823], [0.0, 2.878, 0.823], [0.0, 8.633, 1.417], [2.492, 12.95, 1.417], [2.492, 4.316, 1.417], [0.757, 10.2, 2.24], [3.249, 8.505, 2.24], [0.979, 7.194, 2.24], [0.757, 1.567, 2.24], [0.757, 12.821, 2.24], [-1.513, 11.511, 2.24], [3.249, 5.884, 2.24], [0.757, 4.188, 2.24], [3.471, 2.878, 2.24], [2.492, 10.072, 3.064], [2.492, 1.439, 3.064], [0.0, 5.755, 3.064], [2.492, 7.194, 3.657], [0.0, 11.511, 3.657], [0.0, 2.878, 3.657], [-0.762, 7.058, 4.526], [1.752, 8.763, 4.532], [-0.975, 10.084, 4.541], [1.728, 11.369, 4.537], [1.744, 0.123, 4.537], [3.999, 1.449, 4.531], [1.728, 2.744, 4.528], [-0.746, 4.442, 4.521], [1.508, 5.768, 4.523], [0.007, 8.631, 5.238], [2.484, 12.948, 5.24], [2.493, 4.32, 5.229], [2.504, 10.068, 5.93], [2.48, 1.439, 5.92], [0.0, 5.757, 5.91], [0.8, 7.312, 6.757], [0.738, 1.349, 6.785], [0.943, 4.299, 6.767], [3.257, 5.652, 6.771], [0.939, 12.938, 6.789], [3.262, 2.991, 6.781], [0.77, 9.984, 6.798], [-1.711, 11.614, 6.808], [-1.52, 8.61, 6.81], [2.498, 7.183, 7.67], [-0.014, 2.891, 7.679], [-0.004, 11.514, 7.7], [2.468, 4.313, 7.996], [4.973, 0.019, 8.013], [0.049, 8.62, 8.005], [1.84, 5.809, 9.06], [1.701, 8.486, 9.124], [-0.92, 12.844, 9.132], [4.204, 1.481, 9.136], [1.505, 2.981, 9.113], [1.548, 11.648, 9.131], [4.089, 4.169, 9.114], [-0.779, 7.226, 9.141], [-0.633, 10.068, 9.164], [0.975, 10.036, 10.386], [3.195, 0.101, 10.385], [0.88, 7.047, 10.403], [-1.713, 11.484, 10.44], [3.475, 5.728, 10.397], [3.244, 2.82, 10.414], [-1.484, 8.57, 10.449], [0.715, 4.357, 10.428], [0.748, 1.56, 10.469], [2.676, 9.98, 11.069], [2.592, 7.143, 11.049], [2.466, 4.335, 11.053], [4.888, 0.102, 11.317], [2.424, 1.46, 11.364], [0.02, 11.533, 11.095], [1.252, 10.032, 12.105], [0.781, 7.538, 12.043], [-0.557, 3.686, 12.523], [0.861, 11.634, 12.695], [-0.285, 6.277, 12.595], [3.981, 1.188, 12.618], [0.092, 8.956, 12.765], [1.654, 2.496, 12.698], [-1.343, 12.864, 12.739], [-2.092, 10.247, 12.835], [2.397, 7.669, 12.731], [2.009, 5.062, 12.634], [3.494, 1.73, 14.212], [0.527, 11.993, 14.385], [-0.443, 10.564, 13.286], [-0.939, 7.662, 13.43], [3.668, 5.023, 13.376], [0.67, 4.411, 14.793], [0.212, 1.812, 14.815], [2.191, 12.187, 14.915], [1.586, 9.569, 14.899], [1.084, 7.007, 14.826], [2.838, 3.211, 14.898], [2.357, 0.606, 14.938], [-0.697, 10.82, 15.026], [-1.271, 8.34, 15.007], [3.228, 5.761, 14.911], [-1.101, 12.329, 15.772], [-0.411, 3.246, 15.609], [3.852, -0.101, 16.318], [0.896, 10.292, 16.349], [0.614, 7.702, 16.366], [-0.103, 5.832, 15.515], [1.918, 5.079, 17.051], [1.321, 2.502, 17.043], [0.699, -0.05, 17.25], [2.757, 10.236, 17.217], [2.354, 7.652, 17.125], [4.004, 3.857, 17.165], [3.391, 1.311, 17.234], [0.404, 11.666, 17.317], [-0.052, 9.062, 17.261], [-0.457, 6.421, 17.158], [0.756, 3.973, 17.798], [0.074, 1.513, 17.814], [2.09, 11.673, 17.983], [1.632, 9.037, 17.94], [1.215, 6.446, 17.864]]}, "structure_relaxed_in_r2scan": {"lattice_angstrom": [[4.984, 0.0, 0.0], [-2.492, 12.95, 0.0], [-1.253, -2.396, 34.252]], "species": ["V", "V", "V", "V", "V", "V", "V", "V", "V", "V", "H", "H", "H", "H", "H", "V", "O", "V", "V", "V", "V", "V", "V", "V", "V", "O", "O", "O", "O", "O", "O", "O", "O", "O", "Ga", "Ga", "Ga", "Ga", "Ga", "Ga", "O", "O", "O", "O", "O", "O", "O", "O", "O", "Ga", "Ga", "Ga", "Ga", "Ga", "Ga", "O", "O", "O", "O", "O", "O", "O", "O", "O", "Ga", "Ga", "Ga", "Ga", "Ga", "Ga", "O", "O", "O", "O", "O", "O", "O", "O", "O", "Ga", "Ga", "Ga", "Ga", "Ga", "Ga", "O", "O", "O", "O", "O", "O", "O", "O", "O", "Ga", "Ga", "Ga", "Ga", "Ga", "Ga", "O", "O", "O", "O", "O", "O", "O", "O", "O", "Ga", "Ga", "Ga", "Ga", "Ga", "Ga", "O", "O", "O", "O", "O", "O", "O", "O", "O", "Ga", "Ga", "Ga", "Ga", "Ga", "Ga", "O", "O", "O", "O", "O", "O", "O", "O", "O", "Ga", "Ga", "Ga", "Ga", "Ga", "Ga", "O", "O", "O", "O", "O", "O", "O", "O", "O", "Ga", "Ga", "Ga", "Ga", "Ga", "Ga", "O", "O", "O", "O", "O", "O", "O", "O", "O", "V", "V", "V", "V", "V", "V", "V", "V", "V", "H", "H", "H", "H", "H", "H", "H", "H", "V", "V", "V", "V", "V", "V", "V", "V", "V", "V", "H", "H", "H", "H", "H", "V", "V", "V", "V", "V", "V", "V", "V", "V", "V", "H", "H", "H", "H", "H", "H", "V", "V", "V", "V", "V", "V", "V", "V", "V", "V", "H", "H", "H", "H", "H"], "cartesian_positions_angstrom": [[-1.128, 5.715, -15.057], [3.4, 3.124, -14.959], [0.146, 10.965, -14.945], [3.008, 0.558, -14.885], [-0.499, 8.347, -14.916], [1.648, 7.049, -14.951], [2.179, 9.666, -14.906], [1.033, 4.507, -14.883], [-2.237, 12.286, -14.751], [0.619, 1.939, -14.75], [-1.167, 9.96, -14.415], [3.064, 6.719, -13.756], [2.773, 4.051, -13.575], [2.57, 1.394, -13.356], [-0.146, 11.586, -13.31], [-0.104, 6.521, -13.043], [-0.342, 8.414, -12.955], [-0.5, 3.993, -12.749], [1.447, 8.818, -12.792], [2.083, 5.374, -12.694], [4.304, 1.33, -12.632], [1.543, 11.642, -12.657], [1.797, 2.819, -12.63], [1.544, 0.032, -12.631], [-1.071, 10.186, -12.671], [3.764, 5.675, -11.616], [1.26, 6.783, -11.398], [-1.776, 11.518, -11.378], [2.848, 8.832, -11.401], [0.928, 1.525, -11.307], [0.912, 4.109, -11.296], [3.544, 2.715, -11.291], [0.656, 12.94, -11.307], [0.633, 10.36, -11.245], [0.117, 5.708, -10.29], [2.551, 1.441, -10.208], [2.31, 10.18, -10.236], [2.49, 7.338, -10.037], [0.056, 2.853, -9.924], [-0.089, 11.538, -9.888], [-0.797, 7.131, -9.2], [-0.698, 4.426, -9.007], [1.565, 5.798, -8.974], [-1.065, 10.117, -8.985], [1.72, 0.114, -8.964], [1.756, 2.753, -8.958], [4.057, 1.464, -8.952], [1.66, 8.762, -8.996], [1.637, 11.437, -8.934], [-0.072, 8.632, -8.214], [2.541, 4.345, -8.191], [4.976, 0.009, -8.127], [0.056, 5.728, -7.522], [2.455, 10.076, -7.507], [2.493, 1.464, -7.473], [3.286, 5.637, -6.772], [-1.531, 8.621, -6.775], [0.743, 7.326, -6.77], [3.272, 3.029, -6.731], [1.013, 4.303, -6.73], [-1.758, 11.645, -6.722], [0.721, 9.943, -6.739], [0.761, 1.308, -6.71], [3.461, 0.017, -6.708], [2.49, 7.186, -5.923], [-0.015, 11.512, -5.902], [0.013, 2.882, -5.894], [2.501, 4.314, -5.314], [-0.0, 8.629, -5.328], [4.976, -0.002, -5.287], [-0.75, 4.193, -4.492], [1.738, 5.887, -4.505], [-0.981, 7.194, -4.498], [1.741, 8.502, -4.508], [-0.765, 10.195, -4.499], [1.504, 11.506, -4.484], [-0.76, 12.819, -4.482], [4.228, 1.574, -4.481], [1.517, 2.876, -4.488], [0.0, 5.755, -3.657], [2.492, 10.072, -3.657], [2.492, 1.439, -3.657], [2.492, 7.194, -3.064], [0.0, 11.511, -3.064], [0.0, 2.878, -3.064], [3.249, 8.761, -2.24], [0.757, 7.066, -2.24], [3.471, 5.755, -2.24], [3.249, 0.128, -2.24], [-1.736, 11.382, -2.24], [0.979, 10.072, -2.24], [0.757, 4.445, -2.24], [3.249, 2.75, -2.24], [0.979, 1.439, -2.24], [0.0, 8.633, -1.417], [0.0, 0.0, -1.417], [2.492, 4.316, -1.417], [0.0, 5.755, -0.823], [2.492, 10.072, -0.823], [2.492, 1.439, -0.823], [1.736, 5.627, 0.0], [-0.757, 7.322, 0.0], [1.513, 8.633, 0.0], [-0.757, 9.944, 0.0], [1.736, 11.639, 0.0], [-0.979, 12.95, 0.0], [4.228, 1.311, 0.0], [1.736, 3.006, 0.0], [4.005, 4.316, 0.0], [2.492, 7.194, 0.823], [0.0, 11.511, 0.823], [0.0, 2.878, 0.823], [0.0, 8.633, 1.417], [2.492, 12.95, 1.417], [2.492, 4.316, 1.417], [0.757, 10.2, 2.24], [3.249, 8.505, 2.24], [0.979, 7.194, 2.24], [0.757, 1.567, 2.24], [0.757, 12.821, 2.24], [-1.513, 11.511, 2.24], [3.249, 5.884, 2.24], [0.757, 4.188, 2.24], [3.471, 2.878, 2.24], [2.492, 10.072, 3.064], [2.492, 1.439, 3.064], [0.0, 5.755, 3.064], [2.492, 7.194, 3.657], [0.0, 11.511, 3.657], [0.0, 2.878, 3.657], [-0.754, 7.061, 4.491], [1.748, 8.767, 4.494], [-0.978, 10.072, 4.498], [1.735, 11.374, 4.494], [1.73, 0.129, 4.495], [3.993, 1.443, 4.487], [1.732, 2.743, 4.492], [-0.752, 4.448, 4.484], [1.508, 5.752, 4.482], [0.009, 8.631, 5.258], [2.478, 12.95, 5.255], [2.495, 4.317, 5.247], [2.507, 10.064, 5.937], [2.472, 1.432, 5.924], [0.002, 5.758, 5.92], [0.811, 7.309, 6.722], [0.728, 1.343, 6.744], [0.937, 4.292, 6.732], [3.251, 5.648, 6.736], [0.945, 12.934, 6.734], [3.25, 2.992, 6.741], [0.764, 9.973, 6.756], [-1.712, 11.614, 6.767], [-1.502, 8.609, 6.769], [2.52, 7.187, 7.687], [-0.032, 2.884, 7.69], [-0.004, 11.509, 7.711], [2.452, 4.304, 7.984], [4.958, 0.016, 7.996], [0.064, 8.609, 7.999], [1.838, 5.794, 9.033], [1.71, 8.461, 9.067], [-0.93, 12.805, 9.066], [4.216, 1.497, 9.08], [1.463, 2.996, 9.07], [1.508, 11.682, 9.079], [4.056, 4.152, 9.079], [-0.785, 7.221, 9.094], [-0.565, 10.043, 9.158], [1.098, 10.019, 10.374], [3.142, 0.16, 10.364], [0.911, 7.039, 10.396], [-1.712, 11.477, 10.419], [3.424, 5.716, 10.387], [3.197, 2.786, 10.383], [-1.358, 8.526, 10.497], [0.687, 4.376, 10.413], [0.732, 1.547, 10.454], [2.76, 9.94, 11.049], [2.617, 7.139, 11.044], [2.449, 4.279, 11.083], [4.796, 0.111, 11.322], [2.355, 1.433, 11.43], [0.05, 11.528, 11.052], [1.276, 10.107, 12.108], [0.805, 7.569, 12.026], [-0.612, 3.722, 12.471], [0.818, 11.709, 12.68], [-0.296, 6.34, 12.56], [3.906, 1.229, 12.653], [0.101, 9.014, 12.722], [1.601, 2.571, 12.694], [-1.392, 12.959, 12.73], [-2.069, 10.352, 12.82], [2.404, 7.774, 12.69], [1.985, 5.138, 12.603], [3.502, 1.826, 14.239], [0.466, 12.094, 14.357], [-0.404, 10.589, 13.308], [-0.931, 7.706, 13.433], [3.663, 5.028, 13.398], [0.648, 4.514, 14.736], [0.194, 1.92, 14.838], [2.121, 12.272, 14.889], [1.573, 9.652, 14.857], [1.094, 7.095, 14.776], [2.792, 3.313, 14.825], [2.337, 0.699, 14.907], [-0.702, 10.932, 15.008], [-1.259, 8.441, 14.982], [3.242, 5.883, 14.867], [-1.262, 12.474, 15.59], [-0.519, 3.387, 15.493], [4.208, -0.019, 16.448], [1.242, 10.386, 16.413], [0.738, 7.793, 16.333], [-0.056, 5.929, 15.516], [1.959, 5.19, 16.992], [1.405, 2.634, 17.044], [0.891, 0.035, 17.215], [2.928, 10.325, 17.17], [2.468, 7.746, 17.068], [4.049, 3.98, 17.105], [3.525, 1.417, 17.153], [0.592, 11.752, 17.265], [0.104, 9.17, 17.202], [-0.381, 6.541, 17.131], [0.741, 4.12, 17.683], [0.204, 1.55, 17.762], [2.305, 11.723, 18.008], [1.795, 9.086, 17.97], [1.305, 6.542, 17.836]]}}, {"contact_face": "(11-1)", "contact_strains_percent": [3.8, -4.0], "area_angstrom2": 64.5, "formula": "H26Ga47O82V59", "electron_barrier_eV": -0.02, "hole_barrier_eV": 4.64, "interface_energy_J_per_m2": -2.54, "rough_electron_barriers_at_the_semiconductors_upper_and_lower_faces_from_the_field_in_its_middle_eV": [1.01, -1.04], "depth_of_the_deepest_atom_whose_bonding_differs_from_the_bulks_angstrom": 3.7, "k_mesh": [6, 2, 1], "largest_force_eV_per_angstrom": 0.118, "relaxation_settled": true, "thickest_mixed_layer_angstrom": 0.1, "contact_atoms": 85, "contact_atoms_over_3.6_angstrom_from_the_semiconductors": 43, "structure_from_the_learned_potential": {"lattice_angstrom": [[4.984, 0.0, 0.0], [-2.492, 12.95, 0.0], [1.825, 0.325, 32.017]], "species": ["V", "V", "V", "V", "V", "V", "V", "V", "V", "V", "H", "H", "H", "H", "H", "H", "V", "V", "V", "V", "V", "V", "V", "V", "V", "O", "O", "O", "O", "O", "O", "O", "O", "O", "Ga", "Ga", "Ga", "Ga", "Ga", "Ga", "O", "O", "O", "O", "O", "O", "O", "O", "O", "Ga", "Ga", "Ga", "Ga", "Ga", "Ga", "O", "O", "O", "O", "O", "O", "O", "O", "O", "Ga", "Ga", "Ga", "Ga", "Ga", "Ga", "O", "O", "O", "O", "O", "O", "O", "O", "O", "Ga", "Ga", "Ga", "Ga", "Ga", "Ga", "O", "O", "O", "O", "O", "O", "O", "O", "O", "Ga", "Ga", "Ga", "Ga", "Ga", "Ga", "O", "O", "O", "O", "O", "O", "O", "O", "O", "Ga", "Ga", "Ga", "Ga", "Ga", "Ga", "O", "O", "O", "O", "O", "O", "O", "O", "O", "Ga", "Ga", "Ga", "Ga", "Ga", "Ga", "O", "O", "O", "O", "O", "O", "O", "O", "O", "Ga", "Ga", "Ga", "Ga", "Ga", "O", "O", "O", "O", "O", "O", "O", "O", "O", "V", "V", "V", "V", "V", "V", "V", "V", "V", "O", "V", "H", "H", "H", "H", "V", "V", "V", "V", "V", "V", "V", "V", "V", "V", "H", "H", "H", "H", "H", "V", "V", "V", "V", "V", "V", "V", "V", "V", "V", "H", "H", "H", "H", "H", "H", "V", "V", "V", "V", "V", "V", "V", "V", "V", "V", "H", "H", "H", "H", "H"], "cartesian_positions_angstrom": [[1.23, 2.782, -12.694], [1.997, 8.057, -12.642], [0.472, 0.159, -12.676], [1.693, 5.424, -12.634], [2.334, 10.624, -12.637], [0.149, 11.785, -12.648], [4.021, 4.142, -12.573], [3.526, 1.472, -12.584], [-0.297, 9.278, -12.498], [-0.555, 6.676, -12.473], [2.244, 1.876, -11.363], [-0.719, 12.776, -11.381], [-0.085, 2.981, -11.374], [2.493, 7.168, -11.193], [2.475, 4.375, -11.274], [2.566, 10.034, -11.003], [0.68, 4.408, -10.449], [0.84, 7.209, -10.411], [0.705, 1.54, -10.431], [0.842, 10.059, -10.417], [0.921, 12.793, -10.444], [-1.464, 11.468, -10.414], [3.354, 8.548, -10.388], [3.344, 2.898, -10.379], [3.28, 5.845, -10.372], [-0.84, 9.955, -9.133], [1.641, 0.148, -9.151], [4.056, 1.334, -9.149], [1.886, 11.475, -9.15], [1.746, 2.87, -9.121], [-0.71, 7.174, -9.099], [4.082, 4.466, -9.113], [1.525, 5.686, -9.103], [1.659, 8.746, -9.082], [2.451, 4.319, -8.004], [0.028, 0.004, -8.013], [0.026, 8.633, -7.972], [2.497, 1.44, -7.724], [2.506, 10.069, -7.676], [-0.014, 5.758, -7.663], [3.451, 0.014, -6.811], [3.249, 2.971, -6.807], [3.262, 5.642, -6.782], [-1.713, 11.602, -6.796], [0.796, 1.324, -6.795], [-1.531, 8.653, -6.771], [0.808, 9.967, -6.775], [0.934, 4.336, -6.768], [0.755, 7.288, -6.762], [2.493, 7.192, -5.914], [0.016, 11.517, -5.925], [-0.009, 2.867, -5.928], [2.488, 4.311, -5.233], [-0.002, 8.633, -5.216], [4.992, 0.001, -5.244], [-0.747, 4.188, -4.534], [1.729, 5.888, -4.524], [-0.985, 7.183, -4.525], [1.752, 8.508, -4.531], [-0.761, 10.211, -4.526], [1.516, 11.504, -4.535], [-0.736, 12.824, -4.542], [4.219, 1.571, -4.537], [1.507, 2.864, -4.529], [0.0, 5.755, -3.657], [2.492, 10.072, -3.657], [2.492, 1.439, -3.657], [2.492, 7.194, -3.064], [0.0, 11.511, -3.064], [0.0, 2.878, -3.064], [3.249, 8.761, -2.24], [0.757, 7.066, -2.24], [3.471, 5.755, -2.24], [3.249, 0.128, -2.24], [-1.736, 11.382, -2.24], [0.979, 10.072, -2.24], [0.757, 4.445, -2.24], [3.249, 2.75, -2.24], [0.979, 1.439, -2.24], [0.0, 8.633, -1.417], [0.0, 0.0, -1.417], [2.492, 4.316, -1.417], [0.0, 5.755, -0.823], [2.492, 10.072, -0.823], [2.492, 1.439, -0.823], [1.736, 5.627, 0.0], [-0.757, 7.322, 0.0], [1.513, 8.633, 0.0], [-0.757, 9.944, 0.0], [1.736, 11.639, 0.0], [-0.979, 12.95, 0.0], [4.228, 1.311, 0.0], [1.736, 3.006, 0.0], [4.005, 4.316, 0.0], [2.492, 7.194, 0.823], [0.0, 11.511, 0.823], [0.0, 2.878, 0.823], [0.0, 8.633, 1.417], [2.492, 12.95, 1.417], [2.492, 4.316, 1.417], [0.757, 10.2, 2.24], [3.249, 8.505, 2.24], [0.979, 7.194, 2.24], [0.757, 1.567, 2.24], [0.757, 12.821, 2.24], [-1.513, 11.511, 2.24], [3.249, 5.884, 2.24], [0.757, 4.188, 2.24], [3.471, 2.878, 2.24], [2.492, 10.072, 3.064], [2.492, 1.439, 3.064], [0.0, 5.755, 3.064], [2.492, 7.194, 3.657], [0.0, 11.511, 3.657], [0.0, 2.878, 3.657], [-0.767, 7.042, 4.526], [1.757, 8.732, 4.539], [-0.97, 10.036, 4.477], [1.729, 11.351, 4.527], [1.713, 0.129, 4.478], [4.024, 1.47, 4.517], [1.736, 2.784, 4.482], [-0.751, 4.462, 4.515], [1.498, 5.77, 4.51], [0.005, 8.628, 5.203], [2.518, 12.942, 5.515], [2.484, 4.324, 5.207], [2.507, 10.082, 5.912], [2.499, 1.437, 5.844], [-0.024, 5.73, 5.919], [3.476, 0.092, 6.696], [-1.692, 11.546, 6.715], [0.861, 1.31, 6.756], [0.892, 4.262, 6.754], [0.794, 7.273, 6.763], [3.202, 5.64, 6.766], [-1.516, 8.593, 6.798], [0.771, 9.976, 6.829], [3.251, 3.009, 6.822], [0.011, 11.673, 7.353], [-0.025, 2.676, 7.527], [2.518, 7.178, 7.639], [0.056, 8.589, 7.956], [2.371, 4.29, 7.966], [-0.916, 7.1, 9.1], [1.602, 5.698, 9.124], [1.12, 2.992, 9.134], [1.704, 8.246, 9.125], [-0.017, 12.171, 9.185], [3.793, 4.379, 9.248], [3.645, 1.815, 9.344], [2.189, 10.857, 9.358], [-0.487, 9.617, 9.411], [2.343, 0.864, 10.37], [0.468, 4.479, 10.401], [-1.224, 11.067, 10.41], [0.765, 7.002, 10.448], [3.136, 5.805, 10.464], [-1.55, 8.318, 10.511], [1.442, 12.146, 10.493], [1.198, 9.618, 10.534], [2.823, 3.227, 10.568], [0.614, 0.049, 10.577], [0.026, 1.961, 10.679], [-0.035, 10.358, 11.586], [-1.68, 8.868, 12.151], [3.294, 5.362, 12.115], [0.571, 4.044, 12.044], [0.66, -0.022, 12.562], [2.081, 7.722, 12.642], [1.628, 5.257, 12.678], [1.29, 2.599, 12.72], [2.582, 10.386, 12.656], [3.461, 1.282, 12.689], [-0.519, 6.518, 12.716], [0.436, 11.658, 12.691], [-0.05, 8.995, 12.75], [3.971, 3.849, 12.745], [2.503, 7.294, 14.307], [-2.002, 9.845, 14.278], [-1.512, 12.36, 14.213], [1.052, 1.268, 13.763], [2.71, 4.558, 13.858], [0.333, 4.55, 14.852], [0.816, 7.126, 14.874], [1.294, 9.73, 14.865], [1.804, 12.256, 14.88], [-0.182, 1.908, 14.858], [3.196, 5.821, 15.007], [-1.306, 8.398, 15.023], [-0.799, 10.95, 14.952], [2.168, 0.551, 14.916], [2.607, 3.25, 14.954], [3.204, 1.771, 15.594], [1.514, 6.479, 16.359], [2.066, 8.999, 16.262], [2.175, 11.727, 16.519], [0.931, 1.232, 16.042], [1.18, 3.877, 16.225], [4.199, 3.888, 17.095], [-0.295, 6.483, 17.166], [0.12, 9.06, 17.171], [0.511, 11.626, 17.167], [3.582, 1.225, 17.18], [2.058, 5.073, 17.243], [2.511, 7.659, 17.294], [2.927, 10.274, 17.214], [-1.61, 12.85, 17.198], [1.458, 2.477, 17.231], [0.33, 5.019, 17.88], [0.82, 7.661, 17.969], [1.271, 10.243, 17.905], [2.178, 13.496, 18.355], [-0.584, 2.498, 18.134]]}, "structure_relaxed_in_r2scan": {"lattice_angstrom": [[4.984, 0.0, 0.0], [-2.492, 12.95, 0.0], [1.658, 0.243, 31.944]], "species": ["V", "V", "V", "V", "V", "V", "V", "V", "V", "V", "H", "H", "H", "H", "H", "H", "V", "V", "V", "V", "V", "V", "V", "V", "V", "O", "O", "O", "O", "O", "O", "O", "O", "O", "Ga", "Ga", "Ga", "Ga", "Ga", "Ga", "O", "O", "O", "O", "O", "O", "O", "O", "O", "Ga", "Ga", "Ga", "Ga", "Ga", "Ga", "O", "O", "O", "O", "O", "O", "O", "O", "O", "Ga", "Ga", "Ga", "Ga", "Ga", "Ga", "O", "O", "O", "O", "O", "O", "O", "O", "O", "Ga", "Ga", "Ga", "Ga", "Ga", "Ga", "O", "O", "O", "O", "O", "O", "O", "O", "O", "Ga", "Ga", "Ga", "Ga", "Ga", "Ga", "O", "O", "O", "O", "O", "O", "O", "O", "O", "Ga", "Ga", "Ga", "Ga", "Ga", "Ga", "O", "O", "O", "O", "O", "O", "O", "O", "O", "Ga", "Ga", "Ga", "Ga", "Ga", "Ga", "O", "O", "O", "O", "O", "O", "O", "O", "O", "Ga", "Ga", "Ga", "Ga", "Ga", "O", "O", "O", "O", "O", "O", "O", "O", "O", "V", "V", "V", "V", "V", "V", "V", "V", "V", "O", "V", "H", "H", "H", "H", "V", "V", "V", "V", "V", "V", "V", "V", "V", "V", "H", "H", "H", "H", "H", "V", "V", "V", "V", "V", "V", "V", "V", "V", "V", "H", "H", "H", "H", "H", "H", "V", "V", "V", "V", "V", "V", "V", "V", "V", "V", "H", "H", "H", "H", "H"], "cartesian_positions_angstrom": [[1.148, 2.903, -12.706], [2.003, 8.107, -12.645], [0.494, 0.236, -12.666], [1.671, 5.46, -12.617], [2.413, 10.697, -12.617], [0.216, 11.868, -12.631], [3.954, 4.162, -12.623], [3.448, 1.584, -12.564], [-0.26, 9.304, -12.462], [-0.542, 6.648, -12.43], [2.139, 2.034, -11.406], [-0.684, 12.835, -11.419], [-0.189, 2.992, -11.425], [2.472, 7.156, -11.221], [2.397, 4.354, -11.264], [2.603, 9.994, -11.013], [0.56, 4.448, -10.468], [0.84, 7.213, -10.407], [0.654, 1.616, -10.417], [0.865, 10.066, -10.391], [0.942, 12.713, -10.454], [-1.373, 11.417, -10.408], [3.368, 8.518, -10.382], [3.367, 2.871, -10.332], [3.234, 5.882, -10.346], [-0.838, 9.917, -9.084], [1.622, 0.178, -9.145], [4.049, 1.296, -9.114], [1.95, 11.432, -9.106], [1.789, 2.815, -9.028], [-0.693, 7.171, -9.055], [4.032, 4.494, -9.062], [1.465, 5.65, -9.07], [1.676, 8.756, -9.023], [2.417, 4.307, -7.992], [0.04, -0.011, -8.022], [0.048, 8.62, -7.961], [2.492, 1.424, -7.738], [2.521, 10.057, -7.686], [-0.037, 5.75, -7.669], [3.46, 0.002, -6.786], [3.233, 2.971, -6.746], [3.242, 5.636, -6.744], [-1.71, 11.599, -6.754], [0.784, 1.305, -6.746], [-1.517, 8.647, -6.724], [0.81, 9.955, -6.728], [0.922, 4.332, -6.727], [0.747, 7.278, -6.718], [2.49, 7.193, -5.915], [0.022, 11.515, -5.928], [-0.018, 2.86, -5.93], [2.488, 4.307, -5.253], [-0.004, 8.635, -5.238], [4.998, 0.001, -5.274], [-0.759, 4.184, -4.488], [1.735, 5.884, -4.486], [-0.986, 7.19, -4.486], [1.739, 8.5, -4.487], [-0.752, 10.207, -4.485], [1.52, 11.513, -4.5], [-0.744, 12.817, -4.498], [4.227, 1.565, -4.499], [1.503, 2.87, -4.492], [0.0, 5.755, -3.657], [2.492, 10.072, -3.657], [2.492, 1.439, -3.657], [2.492, 7.194, -3.064], [0.0, 11.511, -3.064], [0.0, 2.878, -3.064], [3.249, 8.761, -2.24], [0.757, 7.066, -2.24], [3.471, 5.755, -2.24], [3.249, 0.128, -2.24], [-1.736, 11.382, -2.24], [0.979, 10.072, -2.24], [0.757, 4.445, -2.24], [3.249, 2.75, -2.24], [0.979, 1.439, -2.24], [0.0, 8.633, -1.417], [0.0, 0.0, -1.417], [2.492, 4.316, -1.417], [0.0, 5.755, -0.823], [2.492, 10.072, -0.823], [2.492, 1.439, -0.823], [1.736, 5.627, 0.0], [-0.757, 7.322, 0.0], [1.513, 8.633, 0.0], [-0.757, 9.944, 0.0], [1.736, 11.639, 0.0], [-0.979, 12.95, 0.0], [4.228, 1.311, 0.0], [1.736, 3.006, 0.0], [4.005, 4.316, 0.0], [2.492, 7.194, 0.823], [0.0, 11.511, 0.823], [0.0, 2.878, 0.823], [0.0, 8.633, 1.417], [2.492, 12.95, 1.417], [2.492, 4.316, 1.417], [0.757, 10.2, 2.24], [3.249, 8.505, 2.24], [0.979, 7.194, 2.24], [0.757, 1.567, 2.24], [0.757, 12.821, 2.24], [-1.513, 11.511, 2.24], [3.249, 5.884, 2.24], [0.757, 4.188, 2.24], [3.471, 2.878, 2.24], [2.492, 10.072, 3.064], [2.492, 1.439, 3.064], [0.0, 5.755, 3.064], [2.492, 7.194, 3.657], [0.0, 11.511, 3.657], [0.0, 2.878, 3.657], [-0.762, 7.05, 4.483], [1.749, 8.74, 4.497], [-0.963, 10.026, 4.444], [1.735, 11.352, 4.492], [1.698, 0.135, 4.442], [4.008, 1.467, 4.476], [1.742, 2.786, 4.445], [-0.767, 4.46, 4.477], [1.499, 5.76, 4.468], [0.007, 8.619, 5.23], [2.508, 12.95, 5.508], [2.475, 4.325, 5.237], [2.517, 10.071, 5.914], [2.473, 1.452, 5.846], [-0.029, 5.719, 5.921], [3.446, 0.074, 6.629], [-1.668, 11.556, 6.661], [0.816, 1.344, 6.715], [0.884, 4.255, 6.714], [0.802, 7.278, 6.709], [3.2, 5.632, 6.724], [-1.506, 8.588, 6.758], [0.776, 9.959, 6.78], [3.228, 3.009, 6.775], [0.027, 11.648, 7.356], [-0.095, 2.639, 7.625], [2.528, 7.158, 7.654], [0.068, 8.558, 7.954], [2.338, 4.277, 7.962], [-0.888, 7.119, 9.061], [1.645, 5.739, 9.079], [1.165, 3.055, 9.105], [1.72, 8.257, 9.082], [0.067, 12.181, 9.144], [3.804, 4.37, 9.199], [3.72, 1.838, 9.291], [2.27, 10.862, 9.313], [-0.434, 9.643, 9.371], [2.438, 0.829, 10.387], [0.456, 4.521, 10.375], [-1.127, 11.099, 10.388], [0.816, 7.024, 10.442], [3.168, 5.814, 10.431], [-1.508, 8.362, 10.477], [1.562, 12.144, 10.461], [1.25, 9.647, 10.491], [2.84, 3.215, 10.529], [0.705, 0.089, 10.51], [0.08, 1.968, 10.661], [0.041, 10.384, 11.55], [-1.619, 8.875, 12.126], [3.362, 5.363, 12.069], [0.645, 4.08, 12.023], [0.739, -0.01, 12.528], [2.157, 7.742, 12.627], [1.719, 5.262, 12.664], [1.356, 2.622, 12.688], [2.617, 10.415, 12.626], [3.555, 1.313, 12.67], [-0.454, 6.527, 12.694], [0.476, 11.678, 12.694], [0.018, 9.025, 12.719], [4.049, 3.855, 12.705], [2.522, 7.284, 14.272], [-1.986, 9.826, 14.225], [-1.473, 12.336, 14.145], [1.096, 1.26, 13.7], [2.828, 4.551, 13.808], [0.37, 4.563, 14.832], [0.848, 7.126, 14.844], [1.316, 9.723, 14.845], [1.841, 12.271, 14.825], [-0.107, 1.962, 14.807], [3.218, 5.826, 14.963], [-1.28, 8.39, 14.966], [-0.786, 10.946, 14.91], [2.198, 0.549, 14.865], [2.663, 3.237, 14.89], [3.294, 1.747, 15.481], [1.24, 6.468, 16.425], [2.315, 8.931, 16.064], [2.133, 11.697, 16.458], [0.938, 1.184, 15.97], [1.41, 3.817, 16.03], [4.112, 3.84, 17.055], [-0.452, 6.475, 17.152], [0.003, 9.066, 17.125], [0.456, 11.624, 17.101], [3.514, 1.194, 17.096], [1.978, 5.072, 17.177], [2.341, 7.659, 17.255], [2.842, 10.264, 17.189], [-1.663, 12.838, 17.135], [1.361, 2.469, 17.13], [0.277, 4.991, 17.723], [0.619, 7.713, 18.046], [1.174, 10.217, 17.869], [2.133, 13.476, 18.27], [-0.912, 2.496, 18.152]]}}, {"contact_face": "(001)", "contact_strains_percent": [3.5, -3.8], "area_angstrom2": 64.5, "formula": "H21Ga60O99V60", "electron_barrier_eV": -0.22, "hole_barrier_eV": 4.85, "interface_energy_J_per_m2": -1.54, "rough_electron_barriers_at_the_semiconductors_upper_and_lower_faces_from_the_field_in_its_middle_eV": [-0.03, -0.41], "k_mesh": [6, 2, 1], "largest_force_eV_per_angstrom": 0.05, "relaxation_settled": true, "thickest_mixed_layer_angstrom": 0.3, "contact_atoms": 81, "contact_atoms_over_3.6_angstrom_from_the_semiconductors": 42, "structure_from_the_learned_potential": {"lattice_angstrom": [[4.984, 0.0, 0.0], [-2.492, 12.95, 0.0], [1.204, -4.764, 36.498]], "species": ["H", "H", "H", "H", "H", "H", "H", "H", "V", "V", "V", "V", "V", "V", "V", "V", "V", "V", "H", "H", "V", "O", "V", "V", "V", "V", "V", "V", "V", "V", "V", "O", "O", "O", "O", "O", "O", "O", "O", "O", "Ga", "Ga", "Ga", "Ga", "Ga", "Ga", "O", "O", "O", "O", "O", "O", "O", "O", "O", "Ga", "Ga", "Ga", "Ga", "Ga", "Ga", "O", "O", "O", "O", "O", "O", "O", "O", "O", "Ga", "Ga", "Ga", "Ga", "Ga", "Ga", "O", "O", "O", "O", "O", "O", "O", "O", "O", "Ga", "Ga", "Ga", "Ga", "Ga", "Ga", "O", "O", "O", "O", "O", "O", "O", "O", "O", "Ga", "Ga", "Ga", "Ga", "Ga", "Ga", "O", "O", "O", "O", "O", "O", "O", "O", "O", "Ga", "Ga", "Ga", "Ga", "Ga", "Ga", "O", "O", "O", "O", "O", "O", "O", "O", "O", "Ga", "Ga", "Ga", "Ga", "Ga", "Ga", "O", "O", "O", "O", "O", "O", "O", "O", "O", "Ga", "Ga", "Ga", "Ga", "Ga", "Ga", "O", "O", "O", "O", "O", "O", "O", "O", "O", "Ga", "Ga", "Ga", "Ga", "Ga", "Ga", "O", "O", "O", "O", "O", "O", "O", "O", "O", "Ga", "Ga", "Ga", "Ga", "Ga", "Ga", "O", "O", "O", "O", "O", "O", "O", "O", "V", "V", "V", "V", "V", "V", "V", "V", "V", "V", "H", "H", "H", "V", "V", "V", "V", "V", "V", "V", "V", "V", "V", "H", "V", "V", "V", "V", "V", "V", "V", "V", "V", "V", "H", "H", "H", "H", "H", "H", "H", "V", "V", "V", "V", "V", "V", "V", "V", "V", "V"], "cartesian_positions_angstrom": [[1.242, 1.848, -17.685], [1.711, 4.507, -17.793], [0.513, 10.997, -17.72], [-1.807, 12.241, -17.745], [2.325, 7.19, -17.786], [-0.455, 5.847, -17.73], [-0.006, 8.43, -17.75], [3.582, 4.291, -15.531], [1.354, 1.406, -15.05], [4.2, 2.703, -15.054], [3.566, 0.137, -14.948], [2.975, 9.251, -14.923], [-1.647, 11.826, -14.912], [1.941, 4.026, -14.98], [-0.233, 5.416, -14.928], [2.63, 6.783, -14.901], [0.298, 8.009, -14.85], [0.614, 10.558, -14.848], [1.394, 5.673, -14.423], [2.634, 9.929, -13.332], [2.69, 2.152, -13.159], [2.104, 4.051, -12.989], [0.408, 3.129, -12.875], [-0.473, 12.59, -12.819], [3.78, 4.853, -12.807], [4.72, 0.814, -12.781], [-0.978, 7.383, -12.704], [1.832, 11.362, -12.719], [1.57, 8.61, -12.679], [-0.667, 9.956, -12.678], [1.404, 5.952, -12.702], [1.406, 1.448, -11.749], [3.956, 2.407, -11.466], [0.318, 4.61, -11.471], [0.704, 7.254, -11.405], [-1.438, 11.358, -11.378], [3.155, 8.638, -11.344], [0.929, 10.116, -11.364], [0.951, 12.702, -11.358], [3.105, 6.076, -11.307], [2.647, 1.365, -10.338], [2.554, 10.083, -10.232], [-0.158, 5.896, -10.219], [0.07, 11.474, -9.954], [2.403, 7.243, -9.884], [-0.033, 2.965, -9.865], [1.74, 2.838, -9.298], [1.793, 0.108, -9.089], [-0.847, 4.457, -9.051], [1.436, 5.807, -9.036], [-0.914, 10.104, -9.01], [1.712, 8.765, -9.0], [1.761, 11.394, -9.009], [4.063, 1.464, -9.008], [-0.87, 7.139, -8.972], [2.422, 4.323, -8.194], [-2.422, 12.948, -8.175], [-0.014, 8.66, -8.121], [2.553, 1.401, -7.494], [2.482, 10.093, -7.462], [-0.034, 5.773, -7.461], [0.785, 1.338, -6.843], [0.952, 4.287, -6.835], [3.246, 3.015, -6.826], [-1.7, 11.664, -6.777], [3.199, 5.63, -6.782], [1.023, 12.918, -6.776], [0.745, 7.341, -6.763], [-1.524, 8.645, -6.751], [0.745, 9.953, -6.75], [2.477, 7.202, -5.889], [0.012, 11.512, -5.882], [-0.0, 2.869, -5.91], [2.495, 4.315, -5.308], [-0.01, 8.635, -5.271], [4.99, -0.009, -5.297], [-0.746, 4.192, -4.548], [1.716, 5.876, -4.54], [-0.986, 7.179, -4.526], [1.736, 8.509, -4.519], [-0.768, 10.211, -4.518], [1.521, 11.502, -4.524], [-0.744, 12.839, -4.54], [4.222, 1.568, -4.552], [1.52, 2.866, -4.548], [0.0, 5.755, -3.657], [2.492, 10.072, -3.657], [2.492, 1.439, -3.657], [2.492, 7.194, -3.064], [0.0, 11.511, -3.064], [0.0, 2.878, -3.064], [3.249, 8.761, -2.24], [0.757, 7.066, -2.24], [3.471, 5.755, -2.24], [3.249, 0.128, -2.24], [-1.736, 11.382, -2.24], [0.979, 10.072, -2.24], [0.757, 4.445, -2.24], [3.249, 2.75, -2.24], [0.979, 1.439, -2.24], [0.0, 8.633, -1.417], [0.0, 0.0, -1.417], [2.492, 4.316, -1.417], [0.0, 5.755, -0.823], [2.492, 10.072, -0.823], [2.492, 1.439, -0.823], [1.736, 5.627, 0.0], [-0.757, 7.322, 0.0], [1.513, 8.633, 0.0], [-0.757, 9.944, 0.0], [1.736, 11.639, 0.0], [-0.979, 12.95, 0.0], [4.228, 1.311, 0.0], [1.736, 3.006, 0.0], [4.005, 4.316, 0.0], [2.492, 7.194, 0.823], [0.0, 11.511, 0.823], [0.0, 2.878, 0.823], [0.0, 8.633, 1.417], [2.492, 12.95, 1.417], [2.492, 4.316, 1.417], [0.757, 10.2, 2.24], [3.249, 8.505, 2.24], [0.979, 7.194, 2.24], [0.757, 1.567, 2.24], [0.757, 12.821, 2.24], [-1.513, 11.511, 2.24], [3.249, 5.884, 2.24], [0.757, 4.188, 2.24], [3.471, 2.878, 2.24], [2.492, 10.072, 3.064], [2.492, 1.439, 3.064], [0.0, 5.755, 3.064], [2.492, 7.194, 3.657], [0.0, 11.511, 3.657], [0.0, 2.878, 3.657], [-0.757, 7.058, 4.517], [1.745, 8.754, 4.512], [-0.978, 10.084, 4.518], [1.723, 11.384, 4.522], [1.735, 0.131, 4.528], [4.012, 1.452, 4.54], [1.725, 2.75, 4.541], [-0.747, 4.432, 4.538], [1.521, 5.759, 4.531], [0.004, 8.639, 5.273], [2.486, 12.943, 5.307], [2.497, 4.318, 5.308], [2.502, 10.075, 5.888], [2.48, 1.437, 5.899], [0.004, 5.758, 5.889], [-1.499, 8.622, 6.741], [0.781, 9.927, 6.744], [3.27, 5.622, 6.779], [0.761, 7.312, 6.767], [-1.761, 11.655, 6.772], [0.991, 4.339, 6.8], [3.438, 0.025, 6.797], [3.224, 3.006, 6.806], [0.76, 1.313, 6.826], [2.5, 7.194, 7.473], [-0.006, 2.896, 7.493], [-0.014, 11.487, 7.519], [0.042, 8.626, 8.111], [4.935, 0.01, 8.172], [2.49, 4.33, 8.18], [-0.768, 10.167, 8.896], [1.41, 11.56, 8.993], [-0.737, 4.281, 9.007], [1.798, 8.539, 9.019], [1.797, 5.913, 9.052], [-0.839, 7.21, 9.062], [4.16, 1.587, 9.081], [1.507, 2.882, 9.108], [-0.879, 12.778, 9.144], [2.425, 1.381, 9.786], [2.453, 10.17, 9.798], [0.1, 5.79, 9.936], [2.657, 7.289, 10.264], [-0.142, 3.0, 10.281], [-0.136, 11.332, 10.374], [0.699, 4.523, 11.371], [3.571, 5.969, 11.381], [1.134, 7.131, 11.44], [3.234, 3.21, 11.501], [2.727, 0.677, 11.526], [2.525, 12.34, 11.598], [-1.352, 8.616, 11.629], [0.51, 1.934, 11.639], [-1.95, 10.642, 12.253], [0.208, 9.651, 12.653], [0.974, 12.218, 12.704], [1.826, 5.705, 12.731], [-0.849, 4.516, 12.754], [1.096, 0.476, 12.767], [-0.439, 7.119, 12.776], [1.538, 3.218, 12.766], [3.799, 1.868, 12.822], [2.051, 8.285, 12.849], [2.711, 9.662, 13.689], [-2.098, 11.858, 13.718], [3.333, 7.702, 13.886], [-0.558, 11.65, 14.817], [1.489, 10.311, 14.844], [0.534, 5.105, 14.86], [2.831, 3.813, 14.879], [2.383, 1.255, 14.873], [-1.152, 9.021, 14.922], [0.132, 2.556, 14.897], [2.114, 12.964, 14.915], [0.958, 7.669, 14.939], [3.216, 6.332, 14.946], [-1.82, 10.57, 15.413], [2.429, 8.292, 17.011], [-0.368, 7.041, 17.016], [1.928, 5.781, 17.033], [-0.795, 4.438, 17.008], [1.427, 3.21, 16.997], [3.734, 1.944, 16.97], [0.989, 0.577, 17.001], [0.675, 12.258, 16.972], [-2.027, 11.0, 17.082], [0.18, 9.669, 17.016], [1.362, 10.788, 17.684], [2.627, 4.308, 17.729], [0.298, 5.555, 17.731], [2.153, 1.705, 17.637], [0.845, 8.156, 17.69], [4.362, 0.39, 17.59], [-1.452, 9.442, 17.677], [3.273, 6.38, 19.49], [0.512, 5.133, 19.483], [2.822, 3.874, 19.482], [0.079, 2.58, 19.48], [2.341, 1.277, 19.429], [2.074, 12.882, 19.318], [-0.74, 11.58, 19.341], [1.568, 10.275, 19.377], [-1.295, 8.986, 19.407], [1.022, 7.723, 19.44]]}, "structure_relaxed_in_r2scan": {"lattice_angstrom": [[4.984, 0.0, 0.0], [-2.492, 12.95, 0.0], [1.201, -4.764, 36.47]], "species": ["H", "H", "H", "H", "H", "H", "H", "H", "V", "V", "V", "V", "V", "V", "V", "V", "V", "V", "H", "H", "V", "O", "V", "V", "V", "V", "V", "V", "V", "V", "V", "O", "O", "O", "O", "O", "O", "O", "O", "O", "Ga", "Ga", "Ga", "Ga", "Ga", "Ga", "O", "O", "O", "O", "O", "O", "O", "O", "O", "Ga", "Ga", "Ga", "Ga", "Ga", "Ga", "O", "O", "O", "O", "O", "O", "O", "O", "O", "Ga", "Ga", "Ga", "Ga", "Ga", "Ga", "O", "O", "O", "O", "O", "O", "O", "O", "O", "Ga", "Ga", "Ga", "Ga", "Ga", "Ga", "O", "O", "O", "O", "O", "O", "O", "O", "O", "Ga", "Ga", "Ga", "Ga", "Ga", "Ga", "O", "O", "O", "O", "O", "O", "O", "O", "O", "Ga", "Ga", "Ga", "Ga", "Ga", "Ga", "O", "O", "O", "O", "O", "O", "O", "O", "O", "Ga", "Ga", "Ga", "Ga", "Ga", "Ga", "O", "O", "O", "O", "O", "O", "O", "O", "O", "Ga", "Ga", "Ga", "Ga", "Ga", "Ga", "O", "O", "O", "O", "O", "O", "O", "O", "O", "Ga", "Ga", "Ga", "Ga", "Ga", "Ga", "O", "O", "O", "O", "O", "O", "O", "O", "O", "Ga", "Ga", "Ga", "Ga", "Ga", "Ga", "O", "O", "O", "O", "O", "O", "O", "O", "V", "V", "V", "V", "V", "V", "V", "V", "V", "V", "H", "H", "H", "V", "V", "V", "V", "V", "V", "V", "V", "V", "V", "H", "V", "V", "V", "V", "V", "V", "V", "V", "V", "V", "H", "H", "H", "H", "H", "H", "H", "V", "V", "V", "V", "V", "V", "V", "V", "V", "V"], "cartesian_positions_angstrom": [[1.261, 1.819, -17.645], [1.698, 4.514, -17.775], [0.514, 10.967, -17.715], [-1.789, 12.229, -17.735], [2.317, 7.179, -17.786], [-0.456, 5.838, -17.731], [0.004, 8.416, -17.751], [3.57, 4.259, -15.52], [1.383, 1.414, -15.047], [4.211, 2.694, -15.03], [3.586, 0.137, -14.97], [2.995, 9.238, -14.917], [-1.608, 11.818, -14.911], [1.946, 4.046, -14.959], [-0.243, 5.405, -14.93], [2.624, 6.766, -14.896], [0.3, 7.993, -14.847], [0.644, 10.539, -14.865], [1.372, 5.685, -14.452], [2.633, 9.949, -13.337], [2.698, 2.162, -13.15], [2.083, 4.041, -12.944], [0.396, 3.16, -12.878], [-0.429, 12.572, -12.814], [3.758, 4.852, -12.805], [4.757, 0.822, -12.786], [-0.969, 7.374, -12.686], [1.848, 11.376, -12.707], [1.584, 8.602, -12.677], [-0.639, 9.957, -12.665], [1.38, 5.969, -12.71], [1.428, 1.434, -11.752], [3.979, 2.35, -11.441], [0.273, 4.566, -11.409], [0.732, 7.239, -11.351], [-1.413, 11.338, -11.335], [3.142, 8.623, -11.308], [0.95, 10.12, -11.335], [0.946, 12.684, -11.304], [3.131, 6.09, -11.273], [2.67, 1.339, -10.351], [2.559, 10.088, -10.234], [-0.176, 5.909, -10.217], [0.074, 11.463, -9.962], [2.386, 7.257, -9.911], [-0.027, 2.999, -9.897], [1.732, 2.827, -9.254], [1.796, 0.114, -9.055], [-0.844, 4.462, -8.994], [1.428, 5.813, -9.003], [-0.92, 10.102, -8.974], [1.718, 8.766, -8.959], [1.764, 11.386, -8.971], [4.058, 1.478, -8.973], [-0.875, 7.135, -8.932], [2.409, 4.328, -8.206], [-2.424, 12.958, -8.191], [-0.013, 8.655, -8.128], [2.548, 1.408, -7.534], [2.485, 10.094, -7.487], [-0.043, 5.774, -7.488], [0.789, 1.328, -6.801], [0.954, 4.302, -6.794], [3.229, 3.01, -6.781], [-1.709, 11.662, -6.744], [3.204, 5.631, -6.74], [1.014, 12.936, -6.743], [0.732, 7.336, -6.724], [-1.524, 8.656, -6.71], [0.754, 9.948, -6.716], [2.475, 7.204, -5.897], [0.013, 11.519, -5.894], [-0.007, 2.868, -5.921], [2.492, 4.316, -5.322], [-0.011, 8.638, -5.284], [4.991, -0.005, -5.315], [-0.753, 4.188, -4.513], [1.724, 5.878, -4.504], [-0.988, 7.191, -4.489], [1.73, 8.505, -4.485], [-0.76, 10.211, -4.485], [1.519, 11.511, -4.493], [-0.751, 12.83, -4.503], [4.23, 1.569, -4.516], [1.513, 2.875, -4.512], [0.0, 5.755, -3.657], [2.492, 10.072, -3.657], [2.492, 1.439, -3.657], [2.492, 7.194, -3.064], [0.0, 11.511, -3.064], [0.0, 2.878, -3.064], [3.249, 8.761, -2.24], [0.757, 7.066, -2.24], [3.471, 5.755, -2.24], [3.249, 0.128, -2.24], [-1.736, 11.382, -2.24], [0.979, 10.072, -2.24], [0.757, 4.445, -2.24], [3.249, 2.75, -2.24], [0.979, 1.439, -2.24], [0.0, 8.633, -1.417], [0.0, 0.0, -1.417], [2.492, 4.316, -1.417], [0.0, 5.755, -0.823], [2.492, 10.072, -0.823], [2.492, 1.439, -0.823], [1.736, 5.627, 0.0], [-0.757, 7.322, 0.0], [1.513, 8.633, 0.0], [-0.757, 9.944, 0.0], [1.736, 11.639, 0.0], [-0.979, 12.95, 0.0], [4.228, 1.311, 0.0], [1.736, 3.006, 0.0], [4.005, 4.316, 0.0], [2.492, 7.194, 0.823], [0.0, 11.511, 0.823], [0.0, 2.878, 0.823], [0.0, 8.633, 1.417], [2.492, 12.95, 1.417], [2.492, 4.316, 1.417], [0.757, 10.2, 2.24], [3.249, 8.505, 2.24], [0.979, 7.194, 2.24], [0.757, 1.567, 2.24], [0.757, 12.821, 2.24], [-1.513, 11.511, 2.24], [3.249, 5.884, 2.24], [0.757, 4.188, 2.24], [3.471, 2.878, 2.24], [2.492, 10.072, 3.064], [2.492, 1.439, 3.064], [0.0, 5.755, 3.064], [2.492, 7.194, 3.657], [0.0, 11.511, 3.657], [0.0, 2.878, 3.657], [-0.749, 7.062, 4.48], [1.74, 8.76, 4.473], [-0.981, 10.079, 4.482], [1.731, 11.388, 4.484], [1.729, 0.138, 4.493], [4.005, 1.448, 4.5], [1.732, 2.755, 4.506], [-0.751, 4.442, 4.5], [1.518, 5.755, 4.493], [0.008, 8.641, 5.287], [2.481, 12.947, 5.322], [2.498, 4.324, 5.322], [2.507, 10.078, 5.901], [2.475, 1.449, 5.907], [0.006, 5.764, 5.899], [-1.495, 8.616, 6.698], [0.775, 9.941, 6.7], [3.262, 5.635, 6.739], [0.774, 7.323, 6.725], [-1.752, 11.662, 6.726], [0.991, 4.338, 6.757], [3.44, 0.029, 6.747], [3.233, 3.022, 6.762], [0.74, 1.329, 6.779], [2.507, 7.2, 7.508], [-0.007, 2.911, 7.525], [-0.019, 11.506, 7.55], [0.056, 8.635, 8.113], [4.927, 0.039, 8.187], [2.488, 4.336, 8.194], [-0.756, 10.169, 8.858], [1.423, 11.573, 8.936], [-0.736, 4.286, 8.968], [1.816, 8.527, 8.962], [1.798, 5.915, 9.021], [-0.84, 7.212, 9.017], [4.133, 1.609, 9.042], [1.487, 2.883, 9.041], [-0.868, 12.806, 9.075], [2.396, 1.405, 9.823], [2.43, 10.188, 9.818], [0.116, 5.806, 9.958], [2.692, 7.317, 10.28], [-0.169, 3.018, 10.286], [-0.148, 11.304, 10.418], [0.694, 4.497, 11.341], [3.608, 5.97, 11.338], [1.147, 7.12, 11.403], [3.223, 3.172, 11.445], [2.72, 0.629, 11.501], [2.508, 12.31, 11.605], [-1.357, 8.579, 11.632], [0.54, 1.907, 11.569], [-2.002, 10.627, 12.248], [0.214, 9.645, 12.638], [0.946, 12.207, 12.731], [1.839, 5.684, 12.716], [-0.85, 4.498, 12.74], [1.088, 0.479, 12.756], [-0.42, 7.096, 12.77], [1.531, 3.195, 12.744], [3.807, 1.846, 12.786], [2.073, 8.247, 12.872], [2.71, 9.642, 13.707], [-2.041, 11.91, 13.717], [3.362, 7.675, 13.894], [-0.596, 11.624, 14.818], [1.475, 10.284, 14.835], [0.539, 5.088, 14.874], [2.83, 3.794, 14.876], [2.387, 1.232, 14.866], [-1.175, 8.994, 14.934], [0.132, 2.536, 14.886], [2.087, 12.929, 14.909], [0.967, 7.657, 14.944], [3.223, 6.311, 14.948], [-1.856, 10.544, 15.432], [2.413, 8.294, 17.016], [-0.388, 7.021, 16.995], [1.93, 5.762, 17.012], [-0.794, 4.434, 16.988], [1.428, 3.18, 16.976], [3.747, 1.916, 16.952], [0.981, 0.583, 16.978], [0.653, 12.222, 16.975], [-2.026, 10.999, 17.086], [0.175, 9.662, 17.014], [1.365, 10.77, 17.676], [2.623, 4.292, 17.717], [0.294, 5.56, 17.73], [2.171, 1.668, 17.635], [0.821, 8.134, 17.672], [4.369, 0.323, 17.558], [-1.465, 9.45, 17.688], [3.275, 6.374, 19.472], [0.511, 5.105, 19.472], [2.831, 3.862, 19.467], [0.072, 2.577, 19.458], [2.337, 1.267, 19.422], [2.063, 12.888, 19.31], [-0.746, 11.581, 19.343], [1.59, 10.273, 19.373], [-1.292, 8.959, 19.4], [1.045, 7.706, 19.418]]}}], "notes_on_the_results": {"notes": ["in cells 1, 2 and 3 one or more of the contact's atoms have at least four O neighbours, as in their oxide, which the mixed layer's thickness can miss; the barrier is that of this reacted interface", "in cells 1, 2 and 3 the two interfaces together hold much more O than the semiconductor's formula gives, as the search could add and remove atoms; a real contact with less O to draw on could have another barrier", "at electron barriers under 0.27 eV the Fermi level is inside r²SCAN's own conduction band, whose electrons may hold the barrier up", "a negative interface energy may mean that the two crystals gain by reacting, or may come from where a free chemical potential was put in its range. The barrier is that of the arrangements found, and another search could give a different one", "the search could add or remove atoms at the chemical potentials given, as if from a reservoir, and the interface energy includes what that gained; had the two crystals been their only source, with pure elements left over, the same cells would give 0.26 J/m², or less if those elements reacted in turn", "in cells 1 and 3 the thin contact has sheared, changed its structure or lost its order, as most atoms in its middle have left its crystal's sites, and the interface energy includes what that gained"]}, "run_times": ["structure search with the learned potential PET-MAD, 8 runs (214 to 250 atoms): 903 to 1,955 s each on 16 vCPUs (AMD EPYC).", "r²SCAN relaxation in our DFT code, 3 runs (214 to 240 atoms): 561 to 1,772 s each on 16 vCPUs (Intel Xeon).", "r²SCAN single point in our DFT code (232 atoms): 2,507 s on 16 vCPUs (Intel Xeon).", "r²SCAN single point in our DFT code, 2 runs (214 to 240 atoms): 229 to 345 s each on 16 vCPUs (Intel Xeon)."]}